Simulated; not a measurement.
{"formula": "Sr5Ga2Sb", "space_group": "I4/mcm", "property": "a calculation that gave no result", "of": {"calculation": "magnetocrystalline anisotropy", "settings": {"functional": "r2SCAN", "self-consistent": false}}, "method": {"name": "magnetocrystalline anisotropy, for the crystal as relaxed in r²SCAN", "program": "dft"}, "caution": "The crystal's structure or ground state is in some doubt; see the notes after the results.", "structure": {"cell": {"a": 8.505, "c": 15.508}, "sites": [["Sr", "4c", 0, 0, 0], ["Sr", "16l", 0.1751, 0.6751, 0.1405], ["Ga", "8h", 0.3926, 0.8926, 0], ["Sb", "4a", 0, 0, 0.25]], "relaxed_in": "r²SCAN", "starting_structure": "a calculated one from the Alexandria database"}, "ground_state": {"method": "r²SCAN", "program": "dft", "energy_above_hull_meV_per_atom": 3, "magnetic_order": "ferromagnetic", "kind_of_order_is_decided_in_this_method": false}, "notes_on_the_results": {"notes": ["The anisotropy is not settled, since the spins' response to spin–orbit coupling could not be solved.", "The remaining notes are on the crystal's structure and ground state.", "The magnetic order is undecided, since the lowest states are too close to rank with confidence. DFT often gives a metal weak moments that the real one lacks, so this one's may not be real."]}, "run_times": {"this_calculation": ["r²SCAN single point with force-theorem magnetic anisotropy, stopped by an error (16 atoms, 75 k-points, spin-polarised): 83 s on 16 vCPUs (AMD EPYC)."]}}